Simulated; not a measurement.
{"material": "amorphous Si₆₂Mg₁₇Y₁₁B₁₀ oxynitride with 20% N", "nominal_atomic_percent": {"B": 3.89, "Mg": 6.62, "N": 12.21, "O": 48.85, "Si": 24.14, "Y": 4.28}, "how_its_cells_were_made": "The learned potential PET-MAD-S 1.6 cooled 6 melts of about 100 atoms (starting temperature 4100 to 4400 K) at 110 to 120 K/ps, with its pressure corrected to DFT's, to 45% of their starting temperature, and then to 300 K in a few ps. VASP, in r²SCAN+rVV10 without spin, then relaxed each glass's atoms and volume at 0 K. Springs kept the hot anions from pairing. So fast a quench leaves more disorder than a real glass has, and the composition may really crystallise or unmix.", "caution": "Some of these results are doubtful; see the notes after them.", "cell": "Number 3 of 6. One cell's values scatter about the glass's.", "atoms_in_the_cell": {"B": 4, "Mg": 7, "N": 12, "O": 49, "Si": 24, "Y": 4}, "structure": {"method": "A learned potential's quench, last relaxed in r²SCAN+rVV10 by our DFT code.", "cubic_cell_side_angstrom": 10.89, "positions_angstrom": {"B": [[7.83, 4.95, 3.96], [3.8, 10.74, 2.2], [0.01, 8.49, 9.41], [3.98, 3.44, 4.78]], "Mg": [[7.45, 3.8, 8.25], [3.76, 0.28, 6.01], [1.82, 3.77, 7.08], [10.09, 3.3, 5.68], [6.07, 0.35, 8.14], [7.03, 6.69, 1.61], [1.36, 1.05, 3.38]], "N": [[2.97, 5.42, 1.66], [3.4, 9.12, 6.73], [5.17, 0.35, 2.14], [0.83, 4.79, 5.46], [10.74, 10.36, 2.92], [9.54, 3.87, 7.81], [10.17, 9.63, 8.82], [0.56, 5.68, 0.33], [4.73, 5.31, 10.86], [8.37, 3.89, 4.57], [4.0, 7.89, 4.65], [0.91, 8.14, 5.07]], "O": [[1.09, 7.98, 8.84], [7.9, 10.52, 2.7], [6.77, 1.73, 0.63], [5.0, 7.12, 2.03], [5.48, 10.25, 5.63], [4.2, 1.05, 7.75], [3.64, 9.35, 2.43], [7.72, 0.22, 9.61], [8.78, 6.49, 0.98], [2.07, 0.4, 5.09], [6.22, 2.48, 7.64], [1.42, 10.86, 7.62], [1.23, 7.43, 2.27], [6.11, 7.21, 10.41], [9.19, 8.69, 4.55], [0.99, 4.89, 8.6], [6.23, 5.28, 8.39], [4.35, 2.28, 5.53], [0.73, 4.8, 2.83], [4.19, 6.81, 8.62], [7.82, 1.29, 5.07], [8.43, 2.65, 9.84], [9.31, 0.62, 0.7], [2.36, 6.65, 6.36], [5.32, 9.62, 9.29], [10.86, 3.26, 10.27], [9.6, 6.1, 9.38], [4.67, 4.56, 4.93], [5.99, 7.73, 6.44], [7.79, 10.31, 7.35], [6.09, 8.95, 3.3], [4.46, 2.91, 1.31], [3.21, 7.87, 0.2], [10.38, 1.26, 8.85], [1.45, 10.42, 10.16], [7.84, 8.6, 9.37], [3.75, 3.81, 7.5], [9.02, 1.87, 2.85], [10.55, 10.64, 5.61], [2.63, 0.47, 2.01], [6.47, 2.59, 3.07], [6.65, 9.31, 0.75], [0.69, 2.19, 6.61], [7.24, 5.89, 3.37], [2.48, 3.7, 10.55], [10.54, 8.16, 10.75], [2.81, 3.34, 4.03], [10.45, 6.47, 6.93], [0.36, 2.56, 4.04]], "Si": [[1.35, 5.9, 1.84], [3.92, 6.6, 0.87], [4.66, 2.51, 7.19], [1.24, 3.91, 4.07], [9.37, 0.37, 2.35], [4.61, 8.24, 3.16], [5.68, 1.97, 1.81], [0.47, 10.83, 8.94], [4.9, 8.78, 5.96], [0.92, 0.64, 6.21], [8.1, 1.31, 10.73], [8.52, 9.9, 8.71], [3.67, 4.18, 0.68], [6.42, 8.78, 10.1], [10.31, 5.38, 8.12], [5.34, 6.07, 9.47], [6.45, 10.07, 2.15], [10.61, 9.38, 4.48], [9.9, 2.77, 9.08], [0.77, 6.46, 5.82], [10.0, 6.58, 0.01], [1.07, 4.43, 10.22], [7.88, 2.39, 3.93], [2.55, 8.15, 5.62]], "Y": [[1.39, 9.29, 1.27], [3.09, 8.78, 8.98], [4.71, 5.88, 6.6], [7.69, 10.05, 5.23]]}}, "density": {"method": "The volume that VASP's r²SCAN+rVV10 gave after the learned potential's quench.", "known_error": "It was 4% from the measured density (root mean square) in 45 oxide glasses and dense films.", "g_per_cm3": 2.82}, "thermal_conductivity": {"method": "Calculated by the harmonic theory of Allen and Feldman, in r²SCAN+rVV10 without spin, by our plane-wave PAW DFT code. That relaxed the cell's atoms again at its volume, to 0.003 eV/Å, and found its force constants by perturbation theory, at 500 eV and Γ. They were interpolated to 4×4×4 wavevectors, with the long-ranged forces of the Born charges. A mode's diffusivity sums its couplings to the others by the heat flux, and we gave that sum's delta function a Gaussian's standard deviation of 1.5 meV, which is four spacings of the lower half of the modes. The modes have Bose–Einstein statistics, and the structure is frozen at every temperature. Anharmonicity, the long free paths of sound waves, any electrons' heat and a film's interfaces are left out.", "known_error": "It usually reads low, and it failed its check on films. For about 55 bulk oxide glasses at room temperature, it gave a median 0.8 of the measured value, and 0.65 to 1.1 for eight in ten. About a quarter of those were measured as diffusivities, which we multiplied by our own heat capacities. For 19 oxide and nitride films the median was 0.8 too, but that range was 0.5 to 1.6, and it predicted the changes between one laboratory's films no better than assuming none. In–Zn and In–Ga–Zn oxides read 0.45 to 0.75, and no oxide of Hf or Zr could be checked. Other temperatures are nearly unchecked, and the cold values can be much lower still, as Si₃N₄'s was at 100 K.", "at_300_k_w_per_m_k": 0.788, "along_x_y_and_z_at_300_k_w_per_m_k": [0.766, 0.863, 0.735], "by_temperature_w_per_m_k": {"100 K": 0.379, "150 K": 0.535, "200 K": 0.646, "250 K": 0.727, "300 K": 0.788, "400 K": 0.871, "500 K": 0.923, "600 K": 0.957}}, "dielectric_response": {"method": "Perturbation theory in r²SCAN+rVV10 by our DFT code, on a shifted 2×2×2 mesh, with the ions' part from the harmonic modes at Γ. One soft mode can dominate that part in a cell.", "known_error": "These weren't themselves checked against measurements. In 356 oxide cells both constants were a median 2% above those of a method in VASP, whose static constant erred by about 25% against measured oxides. That one was 1.6 to 1.8 times too high for five of nine films with much La or Zr, and only 0.4 to 0.6 of the four highest measured constants, those of Nb₂O₅, SrTa₂O₆, LaLuO₃ and a bismuth borate.", "electronic_dielectric_constant": 2.75, "static_dielectric_constant": 7.26, "mean_born_charges_e": {"B": 1.98, "Mg": 2.06, "N": -2.03, "O": -1.77, "Si": 3.1, "Y": 3.61}}, "notes_on_the_results": {"caution": ["In this cell, as last relaxed in r²SCAN+rVV10 by our DFT code, boron has only two neighbours within 2 Å at 1 of 4 sites. The learned potential's fast quench often leaves such atoms, which a real glass needn't have. In r²SCAN+rVV10, cells with them typically have a harmonic mode at 1,800 to 2,100 cm⁻¹, which cells without them lack."]}, "run_times": ["r²SCAN+rVV10 relaxation, perturbation theory with a field and Allen–Feldman sums in our DFT code (100 atoms): 397 s on 16 vCPUs (AMD EPYC)."]}